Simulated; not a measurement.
{"formula": "KCr3S5", "space_group": "C2/m", "property": "phonon spectrum", "method": {"name": "harmonic phonons by finite displacements in r²SCAN", "program": "The DFT code for the forces and phonopy 4.13 for the interpolation, with our own scripts for the force constants and sums", "known_error": "In our tests of r²SCAN on magnetic insulators, mostly with a U, the highest optical frequency at Γ, without any longitudinal shift, was typically 1% from the measured one and at worst 35% (17 crystals), and the entropy, which lacks the spins' part, up to 22% too low (4)."}, "notes": ["The force constants are from frozen waves at 6 distinct wavevectors, on a superlattice that is at least 7 Å across.", "Its magnetic state has less symmetry than its space group, as has any distortion that comes with it, which can split modes, and where it makes two kinds of one named point, the softer is listed.", "The LO–TO splitting is from Born charges and ε∞ found by perturbation theory with PBEsol+U, on the crystal as relaxed in PBEsol+U, with a U of 2.8 eV on Cr, so the longitudinal modes and the highest frequency are less sure than the rest.", "The optical frequencies at Γ are without the shift of the longitudinal modes.", "On a superlattice under 10 Å across the displacements may be off by 5% or more, since it has few of the long waves on which they rest.", "The sums over the modes are given whether or not the crystal survives to each temperature, and leave out anharmonicity, thermal expansion and the spins' part.", "An instability between the calculated wavevectors could be missed, as could a weak one to a uniform strain.", "The Debye temperature is that of a Debye spectrum with the same mean frequency, and can lie far from the usual one, which rests on the sound waves.", "The dispersion's lines are in the reciprocal axes of the conventional cell, and run from Γ up to the wave that doubles the primitive cell. A point with * is interpolated, which is least sure for the lowest branches, and can make a real mode imaginary. At ζ = 0 the longitudinal modes have their shift for that direction. On a superlattice under 10 Å across, a low mode with * can be off by half or more, as one was in our test of HfVGe.", "Wavevectors q are in the reciprocal axes of the conventional cell.", "The remaining notes are on the crystal's structure and ground state.", "r²SCAN can choose the wrong magnetic order, or give one to a crystal that really has none."], "caution": "The crystal's structure or ground state is in some doubt; see the notes after the results.", "values": {"has_imaginary_modes": false, "highest_frequency_cm-1": 400, "optical_frequencies_at_gamma_cm-1": [66, 89, 92, 95, 98, 105, 108, 112, 115, 117, 119, 141, 147, 152, 158, 163, 167, 176, 203, 219, 224, 236, 248, 249, 257, 261, 262, 264, 276, 284, 286, 288, 290, 293, 298, 306, 306, 310, 318, 321, 327, 330, 336, 342, 343, 353, 355, 356, 360, 385, 388], "highest_longitudinal_frequency_at_gamma_cm-1": 393, "frequencies_at_zone_boundary_cm-1": {"q = (1, 0, 0)": [30, 54, 69, 76, 78, 85, 85, 90, 91, 115, 116, 120, 126, 131, 138, 144, 154, 159, 159, 163, 176, 182, 214, 231, 236, 247, 248, 254, 262, 264, 276, 276, 282, 288, 290, 291, 294, 298, 307, 311, 313, 318, 321, 326, 330, 332, 344, 351, 354, 355, 357, 364, 390, 397], "q = (0, 0, 1/2)": [39, 54, 64, 68, 79, 92, 95, 95, 98, 100, 104, 109, 116, 131, 143, 148, 151, 153, 161, 165, 181, 192, 222, 227, 235, 248, 250, 259, 262, 264, 272, 273, 282, 286, 286, 292, 293, 298, 306, 310, 311, 318, 326, 329, 330, 334, 342, 348, 354, 355, 356, 366, 391, 400], "q = (1, 0, 1/2)": [41, 48, 61, 68, 73, 86, 90, 98, 102, 104, 106, 113, 125, 132, 136, 141, 151, 156, 163, 169, 180, 206, 212, 227, 240, 248, 250, 256, 262, 264, 269, 276, 283, 284, 286, 292, 294, 298, 307, 308, 310, 322, 322, 325, 329, 337, 342, 350, 351, 355, 366, 369, 383, 388], "q = (1/2, 1/2, 0)": [88, 90, 92, 96, 134, 140, 142, 147, 154, 158, 164, 166, 169, 175, 177, 182, 187, 194, 202, 216, 222, 224, 226, 233, 235, 239, 245, 246, 247, 253, 273, 281, 285, 292, 294, 294, 300, 302, 303, 305, 310, 313, 315, 319, 320, 327, 328, 329, 335, 341, 343, 354, 356, 372], "q = (1/2, 1/2, 1/2)": [89, 90, 93, 96, 134, 140, 142, 148, 154, 162, 164, 166, 169, 174, 176, 181, 186, 188, 208, 215, 223, 226, 228, 230, 232, 240, 244, 246, 251, 256, 264, 282, 286, 291, 297, 299, 301, 302, 305, 306, 307, 308, 315, 318, 321, 327, 327, 333, 335, 340, 343, 353, 356, 372]}, "dispersion_cm-1": {"(ζ, 0, 0)": {"ζ = 0": [0, 0, 0, 68, 89, 92, 95, 100, 105, 108, 112, 117, 119, 120, 142, 149, 156, 158, 163, 167, 176, 205, 219, 224, 236, 248, 249, 260, 261, 262, 264, 276, 284, 287, 288, 290, 293, 298, 306, 306, 310, 318, 321, 330, 332, 338, 343, 348, 353, 355, 356, 362, 388, 390], "ζ = 1/2*": [25, 33, 52, 68, 83, 86, 90, 94, 97, 114, 115, 116, 126, 126, 140, 148, 155, 158, 162, 163, 176, 193, 216, 229, 236, 247, 250, 252, 262, 264, 273, 276, 283, 288, 289, 290, 292, 298, 307, 309, 310, 318, 321, 328, 331, 335, 346, 347, 352, 355, 358, 364, 386, 396], "ζ = 1": [30, 54, 69, 76, 78, 85, 85, 90, 91, 115, 116, 120, 126, 131, 138, 144, 154, 159, 159, 163, 176, 182, 214, 231, 236, 247, 248, 254, 262, 264, 276, 276, 282, 288, 290, 291, 294, 298, 307, 311, 313, 318, 321, 326, 330, 332, 344, 351, 354, 355, 357, 364, 390, 397]}, "(0, ζ, 0)": {"ζ = 0": [0, 0, 0, 66, 89, 93, 95, 98, 105, 108, 113, 115, 117, 120, 141, 147, 152, 158, 163, 167, 175, 203, 219, 224, 236, 248, 249, 257, 261, 262, 267, 276, 284, 286, 288, 290, 293, 304, 306, 306, 318, 321, 327, 329, 330, 336, 342, 343, 353, 356, 360, 367, 385, 388], "ζ = 1/2*": [89, 90, 92, 96, 134, 140, 143, 147, 154, 159, 161, 166, 170, 173, 178, 183, 187, 194, 202, 216, 222, 224, 226, 233, 236, 238, 244, 246, 247, 253, 273, 281, 285, 292, 294, 295, 300, 301, 304, 304, 309, 314, 315, 319, 320, 323, 330, 333, 333, 341, 343, 353, 356, 372], "ζ = 1": [30, 54, 69, 76, 78, 85, 85, 90, 91, 115, 116, 120, 126, 131, 138, 144, 154, 159, 159, 163, 176, 182, 214, 231, 236, 247, 248, 254, 262, 264, 276, 276, 282, 288, 290, 291, 294, 298, 307, 311, 313, 318, 321, 326, 330, 332, 344, 351, 354, 355, 357, 364, 390, 397]}, "(0, 0, ζ)": {"ζ = 0": [0, 0, 0, 66, 89, 92, 95, 102, 105, 108, 112, 115, 117, 119, 141, 147, 155, 158, 163, 167, 175, 203, 219, 226, 236, 248, 252, 258, 261, 262, 264, 276, 284, 287, 288, 290, 293, 298, 306, 306, 310, 320, 321, 329, 330, 336, 343, 343, 353, 355, 356, 373, 388, 393], "ζ = 1/4*": [26, 31, 47, 68, 84, 92, 92, 98, 98, 107, 109, 114, 123, 125, 133, 149, 155, 156, 162, 165, 180, 196, 222, 224, 237, 248, 250, 257, 262, 264, 269, 274, 283, 286, 287, 291, 293, 298, 306, 308, 310, 319, 324, 329, 330, 335, 342, 346, 354, 355, 356, 369, 389, 397], "ζ = 1/2": [39, 54, 64, 68, 79, 92, 95, 95, 98, 100, 104, 109, 116, 131, 143, 148, 151, 153, 161, 165, 181, 192, 222, 227, 235, 248, 250, 259, 262, 264, 272, 273, 282, 286, 286, 292, 293, 298, 306, 310, 311, 318, 326, 329, 330, 334, 342, 348, 354, 355, 356, 366, 391, 400]}}, "density_of_states": {"bin_width_cm-1": 20, "percent_of_modes": [0, 0, 1, 2, 7, 5, 5, 7, 7, 4, 4, 7, 7, 6, 7, 12, 9, 7, 3, 1]}, "mean_frequency_cm-1": 235, "mean_frequency_by_element_cm-1": {"K": 108, "Cr": 230, "S": 263}, "debye_temperature_of_the_mean_frequency_K": 451, "widest_gap_cm-1": 0, "zero_point_energy_meV_per_atom": 43.7, "vibrational_free_energy_meV_per_atom": {"50 K": 43, "100 K": 41, "200 K": 29, "298 K": 7, "600 K": -101, "1000 K": -303}, "vibrational_entropy_J_per_K_mol_atoms": {"50 K": 1.5, "100 K": 6.5, "200 K": 17.3, "298 K": 25.6, "600 K": 42.0, "1000 K": 54.5}, "isochoric_heat_capacity_J_per_K_mol_atoms": {"50 K": 3.7, "100 K": 11.2, "200 K": 19.4, "298 K": 22.2, "600 K": 24.2, "1000 K": 24.7}, "isochoric_specific_heat_at_298_K_J_per_g_K": 0.562, "mean_on_site_force_constant_N_per_m": {"K": 29, "Cr": 185, "S": 142}, "rms_displacement_along_one_axis_at_298_K_Å": {"K": 0.137, "Cr": 0.075, "S": 0.081}, "rms_displacement_along_one_axis_at_0_K_Å": {"K": 0.065, "Cr": 0.042, "S": 0.048}, "rms_displacement_by_axis_at_298_K_Å": {"K": {"a": 0.148, "b": 0.122, "c": 0.143}, "Cr": {"a": 0.081, "b": 0.07, "c": 0.076}, "S": {"a": 0.086, "b": 0.076, "c": 0.082}}}, "structure": {"cell": {"a": 19.297, "b": 3.523, "c": 12.169, "beta": 123.39}, "sites": [["K", "4i", 0.2463, 0, 0.327], ["Cr", "2a", 0, 0, 0], ["Cr", "2c", 0, 0, 0.5], ["Cr", "4i", 0.3368, 0, 0.1119], ["Cr", "4i", 0.4827, 0, 0.7273], ["S", "4i", 0.0737, 0, 0.8909], ["S", "4i", 0.0959, 0, 0.4234], ["S", "4i", 0.2433, 0, 0.8827], ["S", "4i", 0.4176, 0, 0.8455], ["S", "4i", 0.4251, 0, 0.3494]], "relaxed_in": "r²SCAN", "starting_structure": "a calculated one from the Materials Project"}, "ground_state": {"method": "r²SCAN", "program": "dft", "energy_above_hull_meV_per_atom": 0, "magnetic_order": "antiferromagnetic"}, "notes_on_the_results": {"notes": ["The zone's boundary is listed only where a wave doubles the cell. The softest mode there has 52% of its kinetic energy on S and 43% on Cr, and moves the atoms mostly along c. S moves furthest.", "The spectrum has no gap wider than 6 cm⁻¹.", "The forces are those of its calculated antiferromagnetic order at 0 K.", "The remaining notes are on the crystal's structure and ground state.", "In its magnetic order, a distortion shifts atoms by up to 0.04 Å, which is averaged out in the structure that is given.", "Without a U, the gap in r²SCAN of a compound with moments on an open d shell can be several times too narrow."]}, "run_times": {"this_property": ["r²SCAN single point, 289 runs (spin-polarised): from 36 s (36 atoms, 48 k-points) to 6.6 min (72 atoms, 24 k-points) on 16 vCPUs, summing to 12 h.", "PBEsol+U single point, 2 runs (36 atoms, spin-polarised): 18 s (20 k-points) and 31 s (90 k-points) on 16 vCPUs (AMD EPYC).", "PBEsol+U relaxation (36 atoms, 20 k-points, spin-polarised, 5 steps): 24 s on 16 vCPUs (AMD EPYC).", "PBEsol+U single point with band energies, 4 runs (36 atoms, 90 k-points, spin-polarised): from 43 s (bands at 15 k-points) to 76 s (bands at 51 k-points) on 16 vCPUs (AMD EPYC), summing to 3.5 min.", "PBEsol+U DFPT permittivity and Born charges with their ground state (36 atoms, 45 k-points, further k-points of its own for the field's response, spin-polarised): 3.6 min on 16 vCPUs (AMD EPYC).", "phonopy, phonon spectrum and thermal properties from given force constants (18 atoms): 7 s on 4 vCPUs (AMD EPYC).", "phonopy, phonon density of states from given force constants (18 atoms): 4 s on 4 vCPUs (AMD EPYC).", "phonopy, phonon dispersion from given force constants (18 atoms): 2 s on 4 vCPUs (AMD EPYC).", "Together these used 191 vCPU-hours."]}}